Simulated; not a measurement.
{"material": "amorphous Ge₃₁Te₆₉", "family": "selector and phase-change alloys", "design": {"base": "Te", "second": "Ge", "second_percent": 31, "third": null, "third_percent": 0, "fourth": null, "fourth_percent": 0}, "nominal_atomic_percent": {"Ge": 31.0, "Te": 69.0}, "method": "One cell of this glass, which learned potentials quenched from the melt and DFT then relaxed. One cell's values scatter about the glass's. The melts were cooled under a load, which was chosen to bring six trial glasses near their measured densities. So fast a quench leaves more disorder than a real glass has, and the composition may really crystallise or unmix. VASP then calculated the cells in r²SCAN+rVV10 at one k-point, without spin. A cell counts as relaxed if no force is over 0.15 eV/Å. A learned potential proposes how the ions follow a strain or a field, and directions in which it slides are pinned. That can leave one cell's modulus a fifth too high. The moduli are Voigt's averages, an upper bound. Neighbours are counted within 0.4 Å of the sum of their covalent radii but not across four-membered rings, and their means are over the atoms. The mean bond length averages each kind of bond's median. The formation energy is from the elements' crystals and molecules, whose runs had their own cutoff and k-meshes, with no correction. The electrons' responses are plain r²SCAN's. The spectrum is of independent electrons on a finer mesh, with the empty bands raised by HSE06's shift. Tauc's line is fitted where α is 100,000 to 400,000 per cm. The index is at 1550 nm, from that spectrum alone. The index leaves out the defects' absorption, below the Tauc gap or under 0.25 eV in r²SCAN. A nearly gapless cell's index can be a fifth from the others'.", "check_against_measurements": {"summary": "Against measurements on chalcogenide films and glasses, this method's mean error, and its root-mean-square error in a change, were: density 3% low and 4% (32 cases, and 1 with no value); Young's modulus 14% low and 20% (32 cases); index 7% high and 11% (18 cases); dielectric constant κ 4% high and 24% (8 cases, and 2 with no value); Tauc gap 22% low and 29% (27 cases). Over amorphous materials of all sorts, they were 1% high and 2% for 50 bond lengths, and 1% high and 13% for 53 coordination numbers. Between like materials the Tauc gap did no better than predicting no change. There were too few cases to judge dielectric constant κ. No formation energy or thermal conductivity was compared.", "properties": {"density": {"bar": "met", "least_change_taken_as_resolved": "10%"}, "Young's modulus": {"bar": "missed, with an error in a change of 20%, against a bar of 13% and 44% for predicting no change", "least_change_taken_as_resolved": "22%"}, "refractive index": {"bar": "missed, with an error in a change of 11%, against a bar of 3.5% and 22% for predicting no change", "least_change_taken_as_resolved": "13%"}, "mean bond length": {"bar": "missed, with an error in a change of 2.7% among films, against a bar of 2% and 22% for predicting no change", "least_change_taken_as_resolved": "4%"}, "mean coordination number": {"bar": "missed, with an error in a change of 13% (15% among films), against a bar of 10% and 69% for predicting no change", "least_change_taken_as_resolved": "17%"}}, "failed": {"Tauc gap, between like materials": "an error in a change of 29%, against a bar of 9% and 24% for predicting no change"}}, "doubts": ["Its gap in r²SCAN is under 0.25 eV on the spectrum's finer mesh, and defect levels often inflate such a cell's ε∞, which here is 17.4."], "atoms_in_the_cell": {"Ge": 31, "Te": 69}, "density_g_per_cm3": 5.297, "youngs_modulus_gpa": 20.646, "mean_coordination": 2.66, "mean_bond_length_angstrom": 2.662, "formation_energy_ev_per_atom": 0.065, "refractive_index": 4.527, "tauc_gap_ev": 0.401, "bulk_modulus_gpa": 15.048, "shear_modulus_gpa": 8.12, "electronic_dielectric_constant": 17.403, "hse06_gap_between_levels_at_gamma_ev": 0.548, "failures": [], "structure_from_the_learned_potential": {"cubic_cell_side_angstrom": 15.079, "positions_angstrom": {"Ge": [[4.875, 14.378, 10.492], [5.434, 8.178, 8.334], [4.545, 3.815, 1.511], [10.473, 6.416, 12.677], [1.943, 5.378, 3.423], [5.198, 13.588, 6.578], [6.828, 0.938, 10.501], [13.943, 11.307, 11.284], [14.712, 8.014, 1.719], [12.616, 1.008, 10.14], [13.526, 9.504, 6.928], [4.977, 10.021, 5.255], [8.933, 14.708, 2.307], [6.817, 10.177, 9.255], [2.569, 5.66, 10.018], [10.531, 12.394, 9.864], [1.258, 8.516, 12.099], [11.009, 9.239, 0.044], [0.808, 0.211, 3.334], [12.129, 14.001, 8.888], [6.171, 6.474, 4.386], [6.121, 0.164, 14.048], [13.734, 13.225, 5.464], [9.951, 4.23, 9.466], [4.125, 9.648, 13.329], [12.675, 6.52, 4.689], [3.935, 2.175, 8.804], [7.575, 11.835, 12.949], [14.342, 3.821, 11.344], [10.683, 10.229, 8.637], [12.144, 0.558, 2.762]], "Te": [[0.868, 7.585, 9.647], [9.768, 12.289, 2.998], [3.35, 8.815, 6.915], [8.952, 8.463, 9.398], [11.567, 12.274, 12.204], [7.184, 6.901, 6.77], [2.268, 10.91, 11.954], [13.943, 8.641, 13.304], [10.414, 11.882, 0.274], [10.519, 5.542, 5.841], [8.229, 5.239, 3.263], [8.243, 0.801, 12.723], [13.09, 12.825, 2.892], [10.392, 5.855, 0.145], [1.767, 7.952, 3.175], [8.707, 8.102, 0.698], [14.533, 13.189, 9.388], [11.128, 2.662, 4.299], [4.359, 10.84, 0.567], [11.752, 5.808, 8.395], [11.474, 14.098, 6.409], [10.603, 0.618, 0.613], [14.195, 0.063, 12.012], [0.18, 11.174, 6.059], [5.449, 8.603, 3.085], [4.314, 4.583, 4.265], [10.435, 9.022, 12.416], [1.656, 4.268, 1.095], [0.466, 4.012, 5.121], [8.461, 5.37, 11.31], [12.98, 9.339, 9.559], [2.983, 7.322, 13.65], [4.725, 1.108, 6.47], [1.724, 4.309, 12.068], [13.923, 2.438, 13.518], [7.706, 13.137, 5.871], [14.495, 7.127, 6.465], [0.249, 0.191, 5.846], [3.921, 12.336, 4.643], [8.031, 12.8, 9.808], [14.325, 2.612, 9.004], [5.717, 3.264, 10.407], [15.034, 10.183, 0.294], [8.701, 1.099, 4.502], [4.877, 6.756, 10.463], [0.813, 12.841, 2.419], [2.641, 4.227, 7.839], [10.835, 2.552, 11.256], [14.826, 6.12, 14.953], [8.438, 0.611, 8.468], [12.856, 6.048, 11.411], [11.115, 9.909, 6.062], [7.152, 4.083, 14.358], [5.589, 6.085, 0.35], [7.153, 11.027, 0.506], [8.436, 3.266, 7.586], [7.368, 2.94, 1.95], [14.314, 1.502, 1.71], [2.706, 0.118, 0.322], [5.001, 13.138, 12.836], [4.222, 1.992, 14.035], [7.427, 10.398, 6.277], [13.504, 4.442, 3.31], [3.267, 0.926, 2.94], [6.42, 14.634, 1.505], [2.593, 0.555, 10.311], [6.495, 9.485, 12.146], [12.403, 8.441, 2.94], [4.444, 12.39, 8.789]]}}, "structure_relaxed_by_dft": {"cubic_cell_side_angstrom": 15.133, "positions_angstrom": {"Ge": [[4.846, 14.491, 10.544], [5.431, 8.151, 8.312], [4.644, 3.885, 1.365], [10.519, 6.395, 12.754], [2.034, 5.343, 3.416], [5.121, 13.724, 6.512], [6.843, 0.954, 10.513], [13.976, 11.386, 11.344], [14.83, 7.955, 1.776], [12.711, 1.026, 10.247], [13.603, 9.548, 7.035], [4.828, 10.07, 5.296], [8.948, 14.769, 2.225], [6.745, 10.221, 9.34], [2.566, 5.653, 10.027], [10.527, 12.488, 9.891], [1.249, 8.461, 12.188], [11.214, 9.232, 0.027], [0.823, 0.23, 3.386], [12.141, 14.107, 8.96], [6.201, 6.448, 4.451], [6.113, 0.166, 14.047], [13.784, 13.29, 5.525], [10.018, 4.195, 9.487], [4.183, 9.57, 13.432], [12.753, 6.591, 4.8], [3.988, 2.223, 8.71], [7.523, 11.816, 13.025], [14.4, 3.82, 11.448], [10.679, 10.313, 8.679], [12.181, 0.67, 2.712]], "Te": [[0.747, 7.507, 9.735], [9.826, 12.361, 2.907], [3.254, 8.822, 6.974], [8.915, 8.558, 9.283], [11.597, 12.36, 12.24], [6.763, 6.246, 6.945], [2.371, 10.824, 11.975], [13.991, 8.753, 13.451], [10.499, 11.929, 0.188], [10.589, 5.505, 5.923], [8.323, 5.335, 3.338], [8.248, 0.822, 12.75], [13.057, 12.958, 2.954], [10.707, 5.95, 0.199], [1.848, 7.906, 3.209], [8.931, 8.067, 0.742], [14.556, 13.25, 9.4], [11.198, 2.626, 4.394], [4.392, 10.868, 0.573], [11.854, 5.774, 8.471], [11.534, 14.202, 6.455], [10.642, 0.67, 0.566], [14.398, 0.043, 12.058], [0.196, 11.245, 6.141], [5.504, 8.608, 3.159], [4.418, 4.479, 4.129], [10.463, 8.993, 12.504], [1.632, 4.234, 1.084], [0.526, 4.011, 5.113], [8.511, 5.394, 11.304], [12.955, 9.386, 9.66], [3.007, 7.254, 13.771], [4.764, 1.209, 6.348], [1.743, 4.295, 12.112], [13.906, 2.383, 13.586], [7.589, 13.125, 5.705], [14.622, 7.186, 6.53], [0.353, 0.128, 5.924], [3.747, 12.389, 4.659], [7.998, 12.825, 9.737], [14.388, 2.643, 9.062], [5.764, 3.316, 10.342], [0.173, 10.122, 0.379], [8.722, 1.013, 4.457], [4.794, 6.874, 10.537], [0.678, 12.982, 2.314], [2.65, 4.271, 7.793], [10.886, 2.556, 11.341], [14.927, 6.116, 15.023], [8.476, 0.502, 8.529], [12.899, 6.074, 11.53], [11.226, 9.976, 6.111], [7.257, 4.306, 14.4], [5.621, 6.265, 0.403], [7.185, 11.099, 0.543], [8.553, 3.197, 7.587], [7.445, 3.117, 1.899], [14.404, 1.62, 1.765], [2.632, 0.17, 0.217], [4.94, 13.179, 12.884], [4.131, 1.901, 13.868], [7.225, 10.467, 6.416], [13.539, 4.474, 3.414], [3.242, 1.0, 2.857], [6.425, 14.817, 1.47], [2.56, 0.663, 10.215], [6.516, 9.386, 12.275], [12.45, 8.381, 2.883], [4.458, 12.565, 8.764]]}}, "run_times": ["melt and quench on a learned NEP in LAMMPS, and an anneal on PET-MAD-S 1.6, 6 runs (100 atoms): 614 to 997 s each on 4 vCPUs (AMD EPYC, Intel Xeon).", "r²SCAN+rVV10 relaxation in VASP, 6 runs (100 atoms): 910 to 2,572 s each on 16 vCPUs (AMD EPYC, Intel Xeon).", "r²SCAN response to a field in VASP, with no result, 3 runs: 78 to 7,714 s each on 16 vCPUs (AMD EPYC, Intel Xeon).", "r²SCAN+rVV10 elastic constants in VASP, 6 runs (100 atoms): 1,001 to 1,315 s each on 16 vCPUs (AMD EPYC, Intel Xeon).", "HSE06 levels in VASP, 4 runs (100 atoms): 158 to 255 s each on 16 vCPUs (AMD EPYC).", "r²SCAN optical spectrum in VASP, 4 runs (100 atoms): 386 to 1,081 s each on 16 vCPUs (AMD EPYC).", "r²SCAN response to a field in VASP (100 atoms): 3,488 s on 16 vCPUs (Intel Xeon).", "r²SCAN+rVV10 force constants in VASP (100 atoms): 832 s on 16 vCPUs (AMD EPYC)."]}